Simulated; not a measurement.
{"formula": "Mg5Rh2", "space_group": "R-3m", "property": "relaxed structure and formation energy", "method": {"name": "r²SCAN", "program": "dft", "known_error": "On alloys and other crystals with few anions or none in our tests, it missed measured formation enthalpies by 0.05 eV per atom and volumes by 1.5% on average. Its competing phases and elements may have used any of our builds. Put on one zero, their energies agreed within 0.13 meV per atom in nine of ten, but about one magnetic run in fifty ended in another state."}, "notes": ["A learned potential took the relaxation's first steps, and DFT finished it. No distortion of lower symmetry was looked for, except any that an order of spins or orbitals brings, so the crystal may be unstable against one.", "The hull is built from a list of measured and predicted phases of these elements, in the same method. Most of those were relaxed by a learned potential and then loosely by DFT, which in a few left the potential's cell as it was.", "In our tests the cohesive energies of 22 transition metals missed by 0.4 eV per atom on average, and a compound carries its elements' errors in proportion.", "The states at the Fermi level are averaged over about 0.1 eV.", "A label such as Mg1 counts that element's sites, in the structure's order.", "The formation energy is relative to hcp Mg and fcc Rh."], "values": {"formation_energy_eV_per_atom": -0.381, "energy_above_hull_meV_per_atom": 0, "cohesive_energy_eV_per_atom": 3.16, "band_gap_eV": 0.0, "states_at_fermi_level_per_eV_per_atom": 0.25, "unenhanced_sommerfeld_coefficient_mJ_per_K2_per_mol_of_atoms": 0.59, "density_g_per_cm3": 4.5, "volume_Å3_per_atom": 17.27, "magnetic_order": "none", "dimensions_of_bonding": 3, "is_polar": false, "nearest_neighbours_Å": {"Mg–Rh": 2.64, "Mg–Mg": 2.84}, "neighbours": {"Mg1": "8 Mg (2 at 2.84 and 6 at 3.01 Å) and 6 Rh at 2.89 Å", "Mg2": "4 Rh (1 at 2.71 and 3 at 3.09 Å) and 7 Mg (4 at 2.84 and 3 at 2.95 Å)", "Mg3": "4 Rh (3 at 2.64 and 1 at 2.69 Å) and 6 Mg (3 at 2.95 and 3 at 3.01 Å)", "Rh": "11 Mg at 2.64 to 3.09 Å"}, "shortest_distances_of_other_pairs_Å": {"Rh–Rh": 3.57}, "lowest_mixture_of_other_formulas": [{"formula": "Mg2Rh", "space_group": "I4/mmm", "share_of_atoms": 0.757, "formation_energy_eV_per_atom": -0.429, "structure_is_from": "the Materials Project"}, {"formula": "Mg44Rh7", "space_group": "F-43m", "share_of_atoms": 0.243, "formation_energy_eV_per_atom": -0.228, "structure_is_from": "the Materials Project"}], "energy_above_that_mixture_meV_per_atom": -1}, "measured": ["Measured on Mg5Rh2 (P63/mmc): volume 18.09 Å³/atom (diffraction)."], "structure": {"cell": {"a": 4.542, "c": 20.307}, "sites": [["Mg", "3a", 0, 0, 0], ["Mg", "6c", 0, 0, 0.1401], ["Mg", "6c", 0, 0, 0.4064], ["Rh", "6c", 0, 0, 0.2738]], "relaxed_in": "r²SCAN", "before_relaxation": {"source": "a calculated one from the Alexandria database", "space_group": "R-3m", "cell": {"a": 4.574, "c": 20.457}, "sites": [["Mg", "3a", 0, 0, 0], ["Mg", "6c", 0, 0, 0.1398], ["Mg", "6c", 0, 0, 0.4063], ["Rh", "6c", 0, 0, 0.273]]}}, "notes_on_the_results": {"notes": ["Another structure of this formula, a measured one (COD 1523603) in space group P6_3/mmc, lies 10 meV per atom above the crystal.", "No moments survive from a start with parallel spins."]}, "run_times": {"relaxation_and_ground_state": ["The learned potential PET-MAD, first guess at the structure, which DFT may not use (7 atoms): 13 s on 4 vCPUs (AMD EPYC).", "r²SCAN single point, 4 runs (7 atoms): from 6 s (256 k-points, light settings) to 11 s (864 k-points) on 4 vCPUs (AMD EPYC), summing to 32 s.", "r²SCAN relaxation (7 atoms, 320 k-points, 5 steps): 12 s on 4 vCPUs (AMD EPYC).", "r²SCAN relaxation (7 atoms, 864 k-points, 5 steps): 6 s on 16 vCPUs (AMD EPYC).", "r²SCAN single point with band energies (7 atoms, 392 k-points, bands at 213 k-points): 15 s on 4 vCPUs (AMD EPYC).", "Together these used 6.4 vCPU-minutes."]}}